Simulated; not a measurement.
{"formula": "C14H20CoN8O8", "space_group": "P-1", "property": "Bader charges", "method": {"name": "r²SCAN+rVV10, with Bader's analysis of the density", "program": "our DFT code", "known_error": "In our tests on over 100 crystals, our DFT code's and VASP's mean charges of an element differed by 0.01 e in the median, and by about 0.3 e at most, in perchlorates, where our DFT code's match a calculation with all the electrons."}, "notes": ["Sites are numbered by element in the order of the structure's list, and are given only where an element's atoms differ by 0.05 e or more.", "A Bader charge is not an oxidation state: in a salt it's usually smaller, and in an alloy it also counts how the atoms share the space.", "Our own script averages the atoms' charges, and gives any maximum of the density on a bond between two like atoms of a non-metal or metalloid to those atoms.", "The remaining notes are on the crystal's structure and ground state.", "r²SCAN makes azides too stable beside N₂. So an azide can seem stable though the real one would release energy by giving off N₂.", "Without a U, the gap in r²SCAN+rVV10 of a compound with moments on an open d shell can be several times too narrow.", "r²SCAN+rVV10 can choose the wrong magnetic order, or give one to a crystal that really has none."], "caution": "The crystal's structure or ground state is in some doubt; see the notes after the results.", "values": {"mean_charges_e": {"Co": 1.42, "C": 0.44, "O": -1.27, "N": -0.53, "H": 0.34}, "charges_of_unlike_sites_e": {"C1": 0.05, "C2": 0.44, "C3": -0.01, "C4": 1.78, "C5": 0.48, "C6": 0.02, "C7": 0.3, "N1": -0.25, "N2": -0.34, "N3": -0.19, "N4": -1.34, "H1": 0.65, "H2": 0.14, "H3": 0.63, "H4": 0.17, "H5": 0.15, "H6": 0.64, "H7": 0.19, "H8": 0.63, "H9": 0.12, "H10": 0.11}, "mean_basin_volumes_Å3": {"Co": 9.2, "C": 9.6, "O": 16.7, "N": 13.4, "H": 3.7}}, "structure": {"cell": {"a": 7.264, "b": 7.521, "c": 8.484, "alpha": 92.21, "beta": 92.85, "gamma": 93.43}, "sites": [["Co", "1a", 0, 0, 0], ["C", "2i", 0.1953, 0.5826, 0.3296], ["C", "2i", 0.2607, 0.7521, 0.3771], ["C", "2i", 0.3142, 0.4694, 0.259], ["C", "2i", 0.3748, 0.5911, 0.8433], ["C", "2i", 0.4415, 0.3029, 0.7043], ["C", "2i", 0.4972, 0.5268, 0.241], ["C", "2i", 0.5004, 0.9896, 0.4104], ["O", "2i", 0.0339, 0.2738, 0.0118], ["O", "2i", 0.2085, 0.5342, 0.8466], ["O", "2i", 0.2817, 0.9872, 0.0779], ["O", "2i", 0.4443, 0.7357, 0.905], ["N", "2i", 0.0083, 0.0958, 0.3281], ["N", "2i", 0.0872, 0.9851, 0.7709], ["N", "2i", 0.101, 0.1722, 0.4281], ["N", "2i", 0.4396, 0.8052, 0.3605], ["H", "2i", 0.0626, 0.6577, 0.9393], ["H", "2i", 0.052, 0.5418, 0.344], ["H", "2i", 0.0968, 0.3484, 0.9371], ["H", "2i", 0.1749, 0.8499, 0.4273], ["H", "2i", 0.2636, 0.3381, 0.2151], ["H", "2i", 0.3335, 0.896, 0.0092], ["H", "2i", 0.3011, 0.2478, 0.7127], ["H", "2i", 0.3617, 0.0957, 0.0744], ["H", "2i", 0.3621, 0.9841, 0.6331], ["H", "2i", 0.4036, 0.0766, 0.3554]], "relaxed_in": "r²SCAN+rVV10", "starting_structure": "a measured one from the Crystallography Open Database"}, "ground_state": {"method": "r²SCAN+rVV10", "program": "our DFT code", "energy_above_hull_meV_per_atom": 244, "magnetic_order": "ferromagnetic", "kind_of_order_is_decided_in_this_method": false}, "notes_on_the_results": {"notes": ["The remaining notes are on the crystal's structure and ground state.", "Its volume ends 6% smaller than in the measured structure from which it began. The calculation leaves out thermal and zero-point expansion.", "The magnetic order is undecided, since the lowest states are too close to rank with confidence. The spins lie 7.3 Å or more apart and hardly couple, so they would be paramagnetic at all but the lowest temperatures."]}, "run_times": {"this_property": ["Our DFT code, r²SCAN+rVV10 single point with Bader charges (51 atoms, 96 k-points, spin-polarised): 4.6 min on 16 vCPUs (Intel Xeon)."]}}